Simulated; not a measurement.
{"formula": "CaNi2RuGa4", "space_group": "R-3m", "property": "orbital make-up of the electronic states", "method": {"name": "r²SCAN, with Löwdin's projections of the states", "program": "our DFT code", "known_error": "In our tests on 61 crystals, our DFT code and VASP agreed within 0.05 eV on a centre and 1 point on a share nine times in ten, but another choice of orbitals often changes a share by 10 to 60% of itself, and typically moves a centre by 0.1 eV, or by 0.3 for an early metal's d and 0.7 for a metal's p."}, "notes": ["Our DFT code projects the states on free atoms' orbitals, made orthogonal by Löwdin's method, and our own script averages over energy, so counts and shares are approximate.", "A shell's centre is the mean energy of the middle 80% of its filled states, over all its element's atoms, and its marks are the means around their 10% and 90% points. Its count includes its share of the bonds, so a formally empty shell has one too.", "Energies are from the Fermi level, and states are counted down to −12 eV, or −17 for Ga 4s and Ga 4p. A shell may have gaps between its marks, so its centre is a mean and needn't be a level. Weight in a distant band can pull a mark far out, and the centre too.", "Densities of states are of both spins, and are converged to about 5%, except beside narrow peaks and in dips. Those at the Fermi level are averaged over about 0.1 eV, so beside a steep edge they take in its tail.", "The rest of the states lies in shells that aren't named, such as most elements' outer s, or in no orbital, as between the atoms. Most metals' empty p shells aren't projected on, so their neighbours' counts and shares take in part of that weight.", "The empty d shell of Ca is projected on for the shares, and not for the counts.", "The d shell of Ca is wide enough to take in part of the neighbours' states, so its weight at the Fermi level can be too high."], "structure": {"cell": {"a": 4.057, "c": 27.236}, "sites": [["Ca", "3a", 0, 0, 0], ["Ni", "6c", 0, 0, 0.2291], ["Ru", "3b", 0, 0, 0.5], ["Ga", "6c", 0, 0, 0.131], ["Ga", "6c", 0, 0, 0.406]], "relaxed_in": "r²SCAN", "starting_structure": "a calculated one from the Alexandria database"}, "values": {"filled_shells": {"Ni 3d": {"electrons_per_atom": 8.9, "centre_eV": -2.06, "lower_mark_eV": -3.4, "upper_mark_eV": -1.1}, "Ru 4d": {"electrons_per_atom": 7.5, "centre_eV": -2.62, "lower_mark_eV": -5.7, "upper_mark_eV": -0.9}, "Ga 4s": {"electrons_per_atom": 1.2, "centre_eV": -6.84, "lower_mark_eV": -9.7, "upper_mark_eV": -2.5}, "Ga 4p": {"electrons_per_atom": 2.3, "centre_eV": -3.47, "lower_mark_eV": -8.0, "upper_mark_eV": -0.8}}, "states_at_the_fermi_level_per_eV_per_atom": 0.47, "mean_states_per_eV_per_atom_in_ranges_from_the_fermi_level": {"−1.5 to 0 eV": 0.73, "−0.3 to 0 eV": 0.41, "0 to 0.3 eV": 0.53, "0 to 1.5 eV": 0.39}, "shares_at_the_fermi_level_percent": {"Ga 4p": 34, "Ni 3d": 27, "Ru 4d": 19, "Ca 3d": 11, "Ga 4s": 4, "the rest": 5}, "states_at_the_fermi_level_per_eV_per_atom_of_its_element": {"Ca 3d": 0.42, "Ni 3d": 0.49, "Ru 4d": 0.7, "Ga 4s": 0.041, "Ga 4p": 0.32}}, "ground_state": {"method": "r²SCAN", "program": "our DFT code", "energy_above_hull_meV_per_atom": 75, "magnetic_order": "none"}, "notes_on_the_results": {"notes": ["Within 1.5 eV of the Fermi level the density of states, per eV and atom and averaged over about 0.1 eV, is highest (1.91) at the lower end of that range. Within 1.5 eV of the Fermi level it is lowest (0.27) at +0.55 eV."]}, "run_times": {"this_property": ["Our DFT code, r²SCAN single point with density of states, 2 runs (8 atoms, 10×10×10 k-mesh, 19×19×19 k-mesh for the density of states): 32 to 40 s each on 16 vCPUs (AMD EPYC).", "Of these, the runs added for the analysis of the shells (methods run: r²SCAN) used 11 vCPU-minutes.", "Of these, the runs added for the analysis of the Fermi level (methods run: r²SCAN) used 8.5 vCPU-minutes.", "A calculation may also rest on runs that weren't added for it."]}}